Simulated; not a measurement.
{"series": "Core levels of the products of the adsorption of the chlorosilanes on bare NiSi(010), in the setting Pnma, whose b is the shortest axis", "what_changes": "the number of Cl", "about": "These values are gathered from the members' own records, and the series may have further members that aren't given here. A pair of members is compared in the methods that have both. The methods disagree on it if two put it in opposite orders, each by more than any stated margin, and it's otherwise too close to tell if one is within that margin. Signs are counted likewise. A percentage is null where the mean size is within the margin. Agreement between methods doesn't show that they're right.", "quantities": [{"quantity": "Si 2p3/2 binding energy from the Fermi level, in eV", "methods_and_checks": ["Plane-wave PAW DFT in VASP 6.6.1, as the difference of total energies with and without a core hole, corrected on a surface for the hole's periodic images. Each functional takes the same structure, which r²SCAN+rVV10 in our DFT code relaxed, mostly from a learned potential's proposal. Each element's binding energies are tied to one measured line, so the functionals' agreement on their size shows little, and it's their changes between members that test them. The runs have a frozen core, and on our test molecules r²SCAN's 2p shifts of Al, Si, P and S were on average 6 to 7% larger than all-electron PySCF's, by up to 0.6 eV, and some metals' were off by as large a share or more. A small shift whose initial- and final-state parts nearly cancel can be off by a larger one. A member with unlike atoms of an element gives the sort that its note names. Unless the quantity names an element, that atom can be of another element from one member to the next, as the one that binds comes first. Outside metals each face has its own zero, its vacuum level, so a change of binding energy between faces includes that of their potentials, and spectra wouldn't show it as it stands. Members can differ in their site and coverage, and their own records have the known errors."], "members": [{"member": "SiH4", "note": "2p3/2 of Si in SiH3, bonded to 3 H, and to 2 Ni and Si of the surface; its sort is unchecked against measurements", "r²SCAN": 100.14, "RPBE": 100.15, "PBEsol": 100.18}, {"member": "SiH3Cl", "note": "2p3/2 of Si in SiH3, bonded to 3 H, and to 2 Ni and Si of the surface; its sort is unchecked against measurements", "r²SCAN": 100.11, "RPBE": 100.12, "PBEsol": 100.15}, {"member": "SiH2Cl2", "note": "2p3/2 of Si in ClH2Si, bonded to 2 H and Cl, and to Si of the surface; its sort is unchecked against measurements", "r²SCAN": 100.69, "RPBE": 100.67, "PBEsol": 100.66}, {"member": "SiHCl3", "note": "2p3/2 of Si in Cl2HSi, bonded to H and 2 Cl, and to Si of the surface; its sort is unchecked against measurements", "r²SCAN": 101.42, "RPBE": 101.34, "PBEsol": 101.34}, {"member": "SiCl4", "note": "2p3/2 of Si in Cl3Si, bonded to 3 Cl, and to Si of the surface; its sort is unchecked against measurements", "r²SCAN": 101.98, "RPBE": 101.85, "PBEsol": 101.86}], "agreement": {"margin": 0.1, "all methods": {"on_each_member's_sign": {"agree": 5, "disagree": 0}, "on_each_pair's_order": {"agree": 9, "disagree": 0, "too_close_to_tell": 1}}, "RPBE against r²SCAN": {"on_each_member's_sign": {"agree": 5, "disagree": 0}, "on_each_pair's_order": {"agree": 9, "disagree": 0, "too_close_to_tell": 1}, "mean_difference": -0.042, "mean_absolute_difference_as_percent_of_the_mean_size": 0.0, "mean_absolute_difference_in_changes_between_members_as_percent_of_their_mean_size": 7.4}, "PBEsol against r²SCAN": {"on_each_member's_sign": {"agree": 5, "disagree": 0}, "on_each_pair's_order": {"agree": 9, "disagree": 0, "too_close_to_tell": 1}, "mean_difference": -0.03, "mean_absolute_difference_as_percent_of_the_mean_size": 0.1, "mean_absolute_difference_in_changes_between_members_as_percent_of_their_mean_size": 8.8}}}, {"quantity": "shift of the named atom's line from the free molecule's, in eV", "methods_and_checks": ["Plane-wave PAW DFT in VASP 6.6.1, as the difference of total energies with and without a core hole, corrected on a surface for the hole's periodic images. Each functional takes the same structure, which r²SCAN+rVV10 in our DFT code relaxed, mostly from a learned potential's proposal. Each element's binding energies are tied to one measured line, so the functionals' agreement on their size shows little, and it's their changes between members that test them. The runs have a frozen core, and on our test molecules r²SCAN's 2p shifts of Al, Si, P and S were on average 6 to 7% larger than all-electron PySCF's, by up to 0.6 eV, and some metals' were off by as large a share or more. A small shift whose initial- and final-state parts nearly cancel can be off by a larger one. A member with unlike atoms of an element gives the sort that its note names. Unless the quantity names an element, that atom can be of another element from one member to the next, as the one that binds comes first. Outside metals each face has its own zero, its vacuum level, so a change of binding energy between faces includes that of their potentials, and spectra wouldn't show it as it stands. Members can differ in their site and coverage, and their own records have the known errors."], "members": [{"member": "SiH4", "note": "2p3/2 of Si in SiH3, bonded to 3 H, and to 2 Ni and Si of the surface; counted from free SiH4's Si bonded to 4 H; its sort is unchecked against measurements", "r²SCAN": -2.24, "RPBE": -2.42, "PBEsol": -2.19}, {"member": "SiH3Cl", "note": "2p3/2 of Si in SiH3, bonded to 3 H, and to 2 Ni and Si of the surface; counted from free SiH3Cl's Si bonded to 3 H and Cl; its sort is unchecked against measurements", "r²SCAN": -3.22, "RPBE": -3.31, "PBEsol": -3.11}, {"member": "SiH2Cl2", "note": "2p3/2 of Si in ClH2Si, bonded to 2 H and Cl, and to Si of the surface; counted from free SiH2Cl2's Si bonded to 2 H and 2 Cl; its sort is unchecked against measurements", "r²SCAN": -3.43, "RPBE": -3.48, "PBEsol": -3.34}, {"member": "SiHCl3", "note": "2p3/2 of Si in Cl2HSi, bonded to H and 2 Cl, and to Si of the surface; counted from free SiHCl3's Si bonded to H and 3 Cl; its sort is unchecked against measurements", "r²SCAN": -3.41, "RPBE": -3.44, "PBEsol": -3.31}, {"member": "SiCl4", "note": "2p3/2 of Si in Cl3Si, bonded to 3 Cl, and to Si of the surface; counted from free SiCl4's Si bonded to 4 Cl; its sort is unchecked against measurements", "r²SCAN": -3.5, "RPBE": -3.53, "PBEsol": -3.4}], "agreement": {"margin": 0.1, "all methods": {"on_each_member's_sign": {"agree": 5, "disagree": 0}, "on_each_pair's_order": {"agree": 7, "disagree": 0, "too_close_to_tell": 3}}, "RPBE against r²SCAN": {"on_each_member's_sign": {"agree": 5, "disagree": 0}, "on_each_pair's_order": {"agree": 7, "disagree": 0, "too_close_to_tell": 3}, "mean_difference": -0.076, "mean_absolute_difference_as_percent_of_the_mean_size": 2.4, "mean_absolute_difference_in_changes_between_members_as_percent_of_their_mean_size": 13.2}, "PBEsol against r²SCAN": {"on_each_member's_sign": {"agree": 5, "disagree": 0}, "on_each_pair's_order": {"agree": 7, "disagree": 0, "too_close_to_tell": 3}, "mean_difference": 0.09, "mean_absolute_difference_as_percent_of_the_mean_size": 2.8, "mean_absolute_difference_in_changes_between_members_as_percent_of_their_mean_size": 4.8}}}, {"quantity": "shift from the substrate's own line, of a surface atom that the species has changed, in eV", "methods_and_checks": ["Plane-wave PAW DFT in VASP 6.6.1, as the difference of total energies with and without a core hole, corrected on a surface for the hole's periodic images. Each functional takes the same structure, which r²SCAN+rVV10 in our DFT code relaxed, mostly from a learned potential's proposal. Each element's binding energies are tied to one measured line, so the functionals' agreement on their size shows little, and it's their changes between members that test them. The runs have a frozen core, and on our test molecules r²SCAN's 2p shifts of Al, Si, P and S were on average 6 to 7% larger than all-electron PySCF's, by up to 0.6 eV, and some metals' were off by as large a share or more. A small shift whose initial- and final-state parts nearly cancel can be off by a larger one. A member with unlike atoms of an element gives the sort that its note names. Unless the quantity names an element, that atom can be of another element from one member to the next, as the one that binds comes first. Outside metals each face has its own zero, its vacuum level, so a change of binding energy between faces includes that of their potentials, and spectra wouldn't show it as it stands. Members can differ in their site and coverage, and their own records have the known errors."], "members": [{"member": "SiH4", "note": "2p3/2 of surface Ni bonded to H and 5 Si, and to Si of the species; its sort is unchecked against measurements", "r²SCAN": -0.56, "RPBE": -0.53, "PBEsol": -0.5}, {"member": "SiH3Cl", "note": "2p3/2 of surface Ni bonded to H and 5 Si, and to Si of the species; its sort is unchecked against measurements", "r²SCAN": -0.56, "RPBE": -0.53, "PBEsol": -0.5}, {"member": "SiH2Cl2", "note": "2p3/2 of surface Ni bonded to 4 Si, and to Cl of the species; its sort is unchecked against measurements", "r²SCAN": -0.93, "RPBE": -0.91, "PBEsol": -0.89}, {"member": "SiHCl3", "note": "2p3/2 of surface Ni bonded to 4 Si, and to Cl of the species; its sort is unchecked against measurements", "r²SCAN": -0.91, "RPBE": -0.89, "PBEsol": -0.88}, {"member": "SiCl4", "note": "2p3/2 of surface Ni bonded to 4 Si, and to Cl of the species; its sort is unchecked against measurements", "r²SCAN": -0.89, "RPBE": -0.87, "PBEsol": -0.86}], "agreement": {"margin": 0.1, "all methods": {"on_each_member's_sign": {"agree": 5, "disagree": 0}, "on_each_pair's_order": {"agree": 6, "disagree": 0, "too_close_to_tell": 4}}, "RPBE against r²SCAN": {"on_each_member's_sign": {"agree": 5, "disagree": 0}, "on_each_pair's_order": {"agree": 6, "disagree": 0, "too_close_to_tell": 4}, "mean_difference": 0.024, "mean_absolute_difference_as_percent_of_the_mean_size": 3.1, "mean_absolute_difference_in_changes_between_members_as_percent_of_their_mean_size": 2.8}, "PBEsol against r²SCAN": {"on_each_member's_sign": {"agree": 5, "disagree": 0}, "on_each_pair's_order": {"agree": 6, "disagree": 0, "too_close_to_tell": 4}, "mean_difference": 0.044, "mean_absolute_difference_as_percent_of_the_mean_size": 5.7, "mean_absolute_difference_in_changes_between_members_as_percent_of_their_mean_size": 8.3}}}, {"quantity": "Cl 2p3/2 binding energy from the Fermi level, in eV", "methods_and_checks": ["Plane-wave PAW DFT in VASP 6.6.1, as the difference of total energies with and without a core hole, corrected on a surface for the hole's periodic images. Each functional takes the same structure, which r²SCAN+rVV10 in our DFT code relaxed, mostly from a learned potential's proposal. Each element's binding energies are tied to one measured line, so the functionals' agreement on their size shows little, and it's their changes between members that test them. The runs have a frozen core, and on our test molecules r²SCAN's 2p shifts of Al, Si, P and S were on average 6 to 7% larger than all-electron PySCF's, by up to 0.6 eV, and some metals' were off by as large a share or more. A small shift whose initial- and final-state parts nearly cancel can be off by a larger one. A member with unlike atoms of an element gives the sort that its note names. Unless the quantity names an element, that atom can be of another element from one member to the next, as the one that binds comes first. Outside metals each face has its own zero, its vacuum level, so a change of binding energy between faces includes that of their potentials, and spectra wouldn't show it as it stands. Members can differ in their site and coverage, and their own records have the known errors."], "members": [{"member": "SiH3Cl", "note": "2p3/2 of Cl, bonded to Si of the surface; its sort is unchecked against measurements", "r²SCAN": 198.76, "RPBE": 198.75, "PBEsol": 198.78}, {"member": "SiH2Cl2", "note": "2p3/2 of Cl, bonded to Si of the surface; its sort is unchecked against measurements", "r²SCAN": 198.77, "RPBE": 198.76, "PBEsol": 198.78}, {"member": "SiHCl3", "note": "2p3/2 of Cl, bonded to Si of the surface; its sort is unchecked against measurements", "r²SCAN": 198.73, "RPBE": 198.72, "PBEsol": 198.74}, {"member": "SiCl4", "note": "2p3/2 of Cl, bonded to Si of the surface; its sort is unchecked against measurements", "r²SCAN": 198.6, "RPBE": 198.6, "PBEsol": 198.61}], "agreement": {"margin": 0.1, "all methods": {"on_each_member's_sign": {"agree": 4, "disagree": 0}, "on_each_pair's_order": {"agree": 3, "disagree": 0, "too_close_to_tell": 3}}, "RPBE against r²SCAN": {"on_each_member's_sign": {"agree": 4, "disagree": 0}, "on_each_pair's_order": {"agree": 3, "disagree": 0, "too_close_to_tell": 3}, "mean_difference": -0.0075, "mean_absolute_difference_as_percent_of_the_mean_size": 0.0, "mean_absolute_difference_in_changes_between_members_as_percent_of_their_mean_size": null}, "PBEsol against r²SCAN": {"on_each_member's_sign": {"agree": 4, "disagree": 0}, "on_each_pair's_order": {"agree": 3, "disagree": 0, "too_close_to_tell": 3}, "mean_difference": 0.0125, "mean_absolute_difference_as_percent_of_the_mean_size": 0.0, "mean_absolute_difference_in_changes_between_members_as_percent_of_their_mean_size": null}}}]}